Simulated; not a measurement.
{"capacitor": "A film of polar (Pca2₁) Hf₀.₅Zr₀.₅O₂ (001), 8 cation planes thick, at the polar bulk's lattice, between O-ended RuO₂(100) electrodes", "model": "It's a periodic stack at 0 K, which starts as one domain with abrupt, coherent interfaces, though the search may move their outermost anions. One slab of the electrode joins the film's top to the next image's bottom, which shorts the capacitor. The cell's area is 79.2 Å², each plane has 6 of the film's cations, and the electrodes are strained onto it. The alloy is one ordered arrangement, with the same composition in every layer, so its gap can differ from a random alloy's. Unless a change is named, the film starts stoichiometric, with each face ending in half of a plane of O, one for each outermost cation. Polarisation is counted from the cubic fluorite's, with every O kept between its two planes of cations.", "method": "Plane-wave PAW DFT in VASP 6.6.1 at 520 eV, with 2 irreducible k-points, Gaussian smearing of 0.15 eV and no spin. For each face the learned potential PET-MAD proposed structures, from a basin-hopping search of the registry and the outermost atoms' places, at one orientation of the electrode. Where it found several low ones, they were ranked by three DFT steps each, in a film of 6 cation planes whose middle was held as in the bulk. The whole stack's atoms and its third cell vector were then relaxed in r²SCAN+rVV10, with PET-MAD proposing the steps. Every other method is a single point on that structure. A barrier is the distance from the Fermi level to the film's band edge, extrapolated to its outermost cations along the straight line of the electrostatic potential at its middle's atoms, whose slope is the field. In a polar (001) fluorite that line is fitted with a tail from each face, which falls to 31% a plane, so its field is the one that the middle would have without the faces' distortions. r²SCAN+rVV10's edges are those of a crystal that repeats the film's middle, on a Γ-centred mesh and without spin–orbit coupling. Each other method's edges are those, moved by its difference from r²SCAN+rVV10 in the bulk. r²SCAN+rVV10, PBEsol, LDA and RPBE, whose gaps are too small, are each self-consistent in the whole stack, as is TASK, whose gap is wider. The values with HSE06's edges keep r²SCAN+rVV10's potential and Fermi level in the stack. The polarisation is the Berry phase of the crystal that repeats the middle, and the displacement field adds the electrons' response to the film's field, by PBEsol's optical permittivity. A layer's offset is null where it lacks a fifth or more of the bulk's anions. A contact is a pair within 1.2 times the sum of its covalent radii, and isn't a bond where anions lie between two metals.", "known_errors": "These ideal interfaces miss our marks against measured ones, which are rough, oxidised and full of defects. Our 52 barriers with HSE06's edges are a mean of 0.6 eV (28%) off, counting three that we couldn't calculate as wholly wrong, and their changes between electrodes 0.47 eV (94%), with 71% of signs right. In GaN the Fermi level always came out too near the valence band, by up to 1.2 eV. In our own tests, HSE06 in the whole stack differed from its edges alone by a mean of 0.15 eV, and by up to 0.7 (25%). An electrode twice as thick moved two stacks' barriers by up to 0.07 eV (3%), and Quantum ESPRESSO matched VASP's PBEsol barriers to a mean of 0.01 eV (under 1%). The barriers' changes on switching also miss our mark. Eight are a mean of 0.7 eV (130%) from measured ones, which is worse than guessing no change. SrRuO₃'s screening length on BaTiO₃ is 2.1 and 3.4 times two measured ones. An electrode twice as thick moved two stacks' changes by 0.05 eV (14 and 10%). Faces of nearly the same energy can have very different barriers, and the search can miss a lower one. Between HfO₂, Hf₀.₅Zr₀.₅O₂ and ZrO₂ on one electrode, beyond the usual shift between those films, 30% of the barriers differed by over 0.25 eV (14% of their mean), and the worst by 2.5 eV, which can reverse the change on switching. So such a difference may come from the face that was found, and not from the film or electrode.", "numerical_checks": "The relaxation took 11 DFT points, and left a largest force of 0.021 eV/Å. With the faces' tails fitted, r²SCAN+rVV10's voltage across the film, as the top's barrier less the bottom's, is -1.59 V, where a plain line gives -1.61. A single point with spin ended with moments of up to 1.35 µB, on Ru, and an energy 1.554 eV a cell lower. A finer k-mesh moves PBEsol's barriers by up to 0.006 eV (0.1% of its gap), and the voltage across the film from -1.439 to -1.431 V (by 1%). Spin moves r²SCAN+rVV10's barriers by up to 0.140 eV (3.0% of its gap), and the voltage across the film from -1.591 to -1.704 V (by 7%).", "the_film's_bulk": {"lattice": "stress-free", "atoms_in_its_cell": 12, "that_cell's_r²SCAN+rVV10_edges_A": [5.245, 5.035, 5.057], "angles_deg": [90.0, 90.0, 90.0], "gaps_eV": {"r²SCAN+rVV10": 4.59, "PBEsol": 4.03, "LDA": 3.97, "RPBE": 4.14, "TASK": 5.33, "HSE06": 5.75}, "the_polar_phase's_r²SCAN+rVV10_polarisation_across_the_film_uC_per_cm2": 54.7, "its_PBEsol_optical_permittivity": 5.22}, "the_electrodes": {"crystal": "rutile RuO₂", "face": "O-ended RuO₂(100)", "r²SCAN+rVV10_bulk_a_b_c_A": [4.474, 4.474, 3.113], "principal_strains_to_fit_the_film_percent": [-1.3, -4.0], "atomic_planes": 15, "atoms_in_its_first_plane": {"O": 6}}, "on_switching": {"about": "The downward state is the upward one inverted. Each polarity has its own lowest interfaces, so these include any change in their bonding or registry, which a real electrode may not follow. The effective screening length is ε₀ times the barrier's change over the displacement field's, and is negative where that bonding outweighs the imperfect screening.", "either_electrode": {"electron_barrier_with_the_polarisation_pointing_away_less_towards_it_eV": {"r²SCAN+rVV10": 1.59, "PBEsol": 1.44, "LDA": 1.44, "RPBE": 1.44, "TASK": 1.73, "the_methods_agree_in_sign": "yes", "PBEsol_on_a_finer_k-mesh": 1.43, "r²SCAN+rVV10_with_spin": 1.7}, "r²SCAN+rVV10_effective_screening_length_A": 0.23}}, "polarised_upwards": {"outcome": "It stays polar, with 64% of the bulk's polarisation across its middle, though at a face it became distorted.", "between_the_outermost_cation_planes_A": 17.71, "barriers_at_the_bottom_and_top_eV": {"HSE06's edges on r²SCAN+rVV10's line-up": {"for_electrons": [4.16, 2.56], "for_holes": [1.59, 3.18]}, "r²SCAN+rVV10": {"for_electrons": [3.73, 2.14], "for_holes": [0.85, 2.44]}, "PBEsol": {"for_electrons": [3.22, 1.78], "for_holes": [0.79, 2.23]}, "LDA": {"for_electrons": [3.17, 1.73], "for_holes": [0.79, 2.23]}, "RPBE": {"for_electrons": [3.34, 1.9], "for_holes": [0.79, 2.23]}, "TASK": {"for_electrons": [4.3, 2.57], "for_holes": [1.01, 2.75]}, "PBEsol_on_a_finer_k-mesh": {"for_electrons": [3.22, 1.79], "for_holes": [0.79, 2.22]}, "r²SCAN+rVV10_with_spin": {"for_electrons": [3.71, 2.0], "for_holes": [0.88, 2.58]}}, "upward_field_in_the_film_MV_per_cm": {"r²SCAN+rVV10": -9.0, "PBEsol": -8.1, "LDA": -8.1, "RPBE": -8.2, "TASK": -9.8}, "r²SCAN+rVV10_in_the_middle": {"upward_polarisation_of_its_structure_at_no_field_uC_per_cm2": 34.8, "upward_displacement_field_uC_per_cm2": 30.6, "strain_across_the_film_percent": 0.4}, "r²SCAN+rVV10_cation_planes_from_the_bottom": {"height_A": [0.0, 2.47, 5.08, 7.61, 10.16, 12.7, 15.25, 17.71], "cations'_offset_above_their_layer's_anions_A": [null, 0.11, 0.19, 0.19, 0.2, 0.19, 0.18, null], "that_offset_in_the_bulk_A": [0.29, 0.29, 0.29, 0.29, 0.29, 0.29, 0.29, 0.29], "states_at_the_Fermi_level_per_eV_and_cation": [0.055, 0.0032, 0.00046, 3.2e-05, 1.6e-05, 0.00017, 0.0025, 0.05], "nearest_phase_of_each_pair_of_neighbouring_layers": ["distorted", "polar upwards, but distorted", "polar upwards", "polar upwards", "polar upwards", "polar upwards", "polar upwards, but distorted"], "cations'_mean_Bader_charge_e": [2.65, 2.67, 2.67, 2.67, 2.67, 2.67, 2.66, 2.63]}, "r²SCAN+rVV10_interfaces": {"bottom": {"outermost_cations_to_the_electrode's_first_plane_A": 1.69, "that_plane's_buckling_A": 0.37, "outermost_non-metals'_heights_beyond_those_cations_A": {"O": [1.07, 1.15, 1.18, 1.19, 1.25, 1.5]}, "contacts_from_the_film_to_the_electrode": [{"pair": "O–Ru", "per_nm2": 7.6, "shortest_and_mean_A": [1.83, 1.93]}, {"pair": "Hf–O", "per_nm2": 6.3, "shortest_and_mean_A": [2.1, 2.35]}, {"pair": "Zr–O", "per_nm2": 5.0, "shortest_and_mean_A": [2.12, 2.33]}, {"pair": "Zr–Ru", "per_nm2": 7.6, "shortest_and_mean_A": [2.93, 3.36]}, {"pair": "Hf–Ru", "per_nm2": 6.3, "shortest_and_mean_A": [3.05, 3.2]}], "the_film_is_reconstructed_here": "Its atoms under the outermost cations lie up to 0.9 Å from the bulk's sites.", "Bader_charge_of_the_electrode's_nearer_half_e_per_nm2": -0.86, "outermost_non-metals'_mean_Bader_charges_e": {"O": -1.06}, "search": "PET-MAD relaxed 192 structures, and DFT tried 4. In J/m² over the chosen one they had 0.00, 0.00, 0.01, 0.05 in r²SCAN+rVV10, roughly, and 0.00, 0.00, 0.00, 0.14 on PET-MAD."}, "top": {"outermost_cations_to_the_electrode's_first_plane_A": 1.51, "that_plane's_buckling_A": 0.52, "outermost_non-metals'_heights_beyond_those_cations_A": {"O": [0.8, 0.82, 0.9, 0.97, 1.08, 1.28]}, "contacts_from_the_film_to_the_electrode": [{"pair": "O–Ru", "per_nm2": 7.6, "shortest_and_mean_A": [1.85, 2.0]}, {"pair": "Hf–O", "per_nm2": 5.0, "shortest_and_mean_A": [2.03, 2.1]}, {"pair": "Zr–O", "per_nm2": 6.3, "shortest_and_mean_A": [2.04, 2.21]}, {"pair": "Hf–Ru", "per_nm2": 7.6, "shortest_and_mean_A": [2.68, 3.33]}, {"pair": "Zr–Ru", "per_nm2": 7.6, "shortest_and_mean_A": [2.97, 3.24]}], "the_film_is_reconstructed_here": "Its atoms under the outermost cations lie up to 0.8 Å from the bulk's sites.", "Bader_charge_of_the_electrode's_nearer_half_e_per_nm2": -2.18, "outermost_non-metals'_mean_Bader_charges_e": {"O": -1.14}, "search": "PET-MAD relaxed 192 structures, and DFT tried 4. In J/m² over the chosen one they had 0.00, 0.00, 0.06, 0.03 in r²SCAN+rVV10, roughly, and 0.00, 0.00, 0.05, 0.08 on PET-MAD."}}, "r²SCAN+rVV10_structure": {"formula": "O156Hf24Zr24Ru30", "cell_A": [[5.245, 0.0, 0.0], [0.005, 15.105, 0.0], [-1.877, 1.032, 32.215]], "only_these_atoms_are_printed": "those from 0.7 Å inside the outermost cations' planes to 3.7 Å outside", "atoms_x_y_z_A": "O 1.02 2.37 -3.59; O 4.27 12.64 -3.58; O 0.83 10.06 -3.53; O 2.66 7.51 -3.47; O 4.54 4.94 -3.45; Ru 2.64 13.45 -2.75; Ru 1.24 0.54 -2.74; Ru 4.49 10.91 -2.69; Ru 1.04 8.30 -2.66; Ru 4.77 3.13 -2.63; Ru 2.93 5.74 -2.62; O 2.82 11.72 -1.84; O 4.97 1.30 -1.79; O 4.64 9.13 -1.75; O 1.03 14.03 -1.67; O 1.39 6.54 -1.63; O 2.37 1.34 -1.50; O 3.34 4.04 -1.47; O 0.16 11.57 -1.25; O 0.70 3.73 -1.19; O 3.98 6.53 -1.18; O 3.63 14.09 -1.15; O 1.87 9.12 -1.07; Zr 2.38 2.70 -0.04; Hf 4.98 5.10 -0.04; Hf 5.06 15.09 -0.03; Hf 0.22 9.90 0.02; Zr 2.49 7.46 0.04; Zr 2.80 12.66 0.06; Hf 5.01 7.56 17.51; Zr 2.13 5.13 17.60; Hf 5.01 12.23 17.64; Zr 2.43 9.82 17.73; Zr 2.36 0.02 17.80; Hf 0.04 2.57 17.96; O 0.33 5.93 18.51; O 3.75 1.22 18.53; O 1.45 11.32 18.61; O 3.51 8.41 18.67; O 1.73 3.50 18.79; O 4.04 10.95 18.97; O 5.05 13.64 18.99; O 0.83 8.54 19.07; O 0.97 1.00 19.13; O 2.49 13.69 19.30; O 2.72 5.97 19.36; O 4.36 3.53 19.49; Ru 2.63 11.86 20.20; Ru 4.47 9.29 20.20; Ru 1.06 6.77 20.22; Ru 0.90 14.35 20.29; Ru 2.76 4.22 20.35; Ru 4.51 1.73 20.38; O 2.84 10.06 21.00; O 4.69 7.54 21.04; O 1.17 5.03 21.12; O 1.09 12.61 21.13; O 4.58 15.09 21.17; O 2.92 2.47 21.18"}}, "notes_on_the_results": {"doubts": ["In this stack, spin moves r²SCAN+rVV10's barriers by up to 0.140 eV (3.0% of its gap), and the voltage across the film from -1.591 to -1.704 V (by 7%)."]}, "run_times": ["r²SCAN+rVV10 relaxation of the film's bulk crystal in VASP (12 atoms): 974 s on 32 vCPUs (AMD EPYC).", "r²SCAN+rVV10, PBEsol, LDA, RPBE, TASK band edges of the film's bulk crystal in VASP (12 atoms): 110 s on 32 vCPUs (AMD EPYC).", "HSE06 band edges of the film's bulk crystal in VASP (12 atoms): 2,856 s on 32 vCPUs (AMD EPYC).", "r²SCAN+rVV10 Berry phases and PBEsol optical permittivity of the film's bulk crystal in VASP (12 atoms): 1,084 s on 32 vCPUs (AMD EPYC).", "r²SCAN+rVV10 relaxation of an electrode's bulk crystal in VASP (6 atoms): 665 s on 16 vCPUs (AMD EPYC).", "search for an interface's structure with the learned potential PET-MAD, 2 runs (162 atoms): 1,015 to 1,305 s each on 32 vCPUs (AMD EPYC).", "first relaxation of a capacitor with the learned potential PET-MAD, 8 runs (198 to 234 atoms): 19 to 27 s each on 8 vCPUs (AMD EPYC, Intel Xeon).", "r²SCAN+rVV10 relaxation of a capacitor in VASP, with steps from PET-MAD, 9 runs (198 to 234 atoms): 2,945 to 11,093 s each on 32 vCPUs (AMD EPYC, Intel Xeon).", "r²SCAN+rVV10 single point of a capacitor in VASP, with Bader charges by critic2 (234 atoms): 2,506 s on 32 vCPUs (AMD EPYC).", "PBEsol, LDA, RPBE single points of a capacitor in VASP (234 atoms): 1,824 s on 32 vCPUs (Intel Xeon).", "PBEsol single point of a capacitor in VASP (234 atoms): 3,593 s on 32 vCPUs (AMD EPYC).", "r²SCAN+rVV10 single point of a capacitor with spin in VASP (234 atoms): 4,311 s on 32 vCPUs (AMD EPYC).", "TASK single point of a capacitor in VASP (234 atoms): 2,730 s on 32 vCPUs (AMD EPYC).", "r²SCAN+rVV10 band edges and Berry phase of a crystal that repeats the film's middle in VASP (12 atoms): 71 s on 32 vCPUs (Intel Xeon)."]}